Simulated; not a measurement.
{"formula": "HoCoB5O10", "space_group": "P2_1/c", "property": "orbital make-up of the electronic states", "method": {"name": "r²SCAN+U (U = 2.3 eV on Co), with Löwdin's projections of the states", "program": "our DFT code", "known_error": "In our tests on eleven compounds of Cr to Ni, VASP's U, which acts on other orbitals than our DFT code's, gave the d states 1 to 9 points more of the valence edge, in one made the lowest empty state another band's, and moved the d states' centre up by up to 0.4 eV and the anion's p down by up to 0.6 in the five where those were compared, while another choice of orbitals often changes a share by 10 to 60% of itself."}, "notes": ["Our DFT code projects the states on free atoms' orbitals, made orthogonal by Löwdin's method, and our own script averages over energy, so counts and shares are approximate.", "A shell's centre is the mean energy of the middle 80% of its filled states, over all its element's atoms, and its marks are the means around their 10% and 90% points. Its count includes its share of the bonds, so a formally empty shell has one too.", "What a shell has below the lowest energy that is counted, as in the 2s bands of N, O and F, is left out, so its count can be short.", "Energies are from the valence-band top, and states are counted down to −12 eV. A shell may have gaps between its marks, so its centre is a mean and needn't be a level. Weight in a distant band can pull a mark far out, and the centre too.", "The U lowers the filled states of the shell that it acts on and raises the empty ones, so these figures depend on its size.", "The shares of the highest filled and the lowest empty state are means over any states that are degenerate with them. Those within 0.3 eV can differ, since a flatter band nearby can outweigh that state.", "The rest of the states lies in shells that aren't named, such as most elements' outer s, or in no orbital, as between the atoms. Most metals' empty p shells aren't projected on, so their neighbours' counts and shares take in part of that weight.", "The d shell of Ho is wide enough to take in part of the neighbours' states, so its weight in the filled states can be too high.", "The remaining notes are on the crystal's structure and ground state.", "Ho is calculated as trivalent, with its 4f electrons held in the core, so their moment and levels are left out. Its PAW file is pslibrary's, regenerated with an added f projector that was set by agreement with VASP.", "In our tests on oxides, the gap in r²SCAN with a U missed measured ones by 0.5 eV on average, and was about as often too wide as too narrow.", "r²SCAN+U can choose the wrong magnetic order, or give one to a crystal that really has none."], "caution": "The crystal's structure or ground state is in some doubt; see the notes after the results.", "values": {"filled_shells": {"Ho 5d": {"electrons_per_atom": 1.1, "centre_eV": -3.52, "lower_mark_eV": -6.7, "upper_mark_eV": -1.5}, "Co 3d": {"electrons_per_atom": 7.2, "centre_eV": -2.23, "lower_mark_eV": -4.9, "upper_mark_eV": -0.1}, "B 2p": {"electrons_per_atom": 1.1, "centre_eV": -5.78, "lower_mark_eV": -8.0, "upper_mark_eV": -2.8}, "O 2p": {"electrons_per_atom": 4.9, "centre_eV": -3.63, "lower_mark_eV": -7.7, "upper_mark_eV": -1.0}}, "shares_within_0.3_eV_of_the_valence_band_top_percent": {"Co 3d": 61, "O 2p": 36, "B 2p": 1, "the rest": 1}, "shares_within_0.3_eV_of_the_conduction_band_bottom_percent": {"Co 3d": 94, "O 2p": 3, "B 2p": 1, "the rest": 2}, "shares_of_the_highest_filled_state_percent": {"Co 3d": 66, "O 2p": 32, "B 2p": 1, "the rest": 1}, "shares_of_the_lowest_empty_state_percent": {"Co 3d": 95, "O 2p": 2, "B 2p": 1, "Ho 5d": 1, "the rest": 1}, "other_spins_edge_below_the_valence_band_top_eV": 0.09, "other_spins_edge_above_the_conduction_band_bottom_eV": 2.08, "top_and_bottom_have_opposite_spins": false}, "structure": {"cell": {"a": 8.484, "b": 7.591, "c": 12.187, "beta": 129.92}, "sites": [["Ho", "4e", 0.0589, 0.1843, 0.2418], ["Co", "4e", 0.4684, 0.5967, 0.8692], ["B", "4e", 0.0825, 0.6752, 0.6023], ["B", "4e", 0.151, 0.6024, 0.9893], ["B", "4e", 0.2801, 0.0325, 0.0569], ["B", "4e", 0.3356, 0.5729, 0.252], ["B", "4e", 0.4748, 0.188, 0.9097], ["O", "4e", 0.0245, 0.7322, 0.9764], ["O", "4e", 0.0999, 0.1113, 0.921], ["O", "4e", 0.114, 0.5564, 0.8686], ["O", "4e", 0.1874, 0.7038, 0.2258], ["O", "4e", 0.2295, 0.5281, 0.6481], ["O", "4e", 0.3053, 0.5325, 0.1201], ["O", "4e", 0.31, 0.0932, 0.7988], ["O", "4e", 0.3307, 0.6245, 0.5104], ["O", "4e", 0.4191, 0.1519, 0.4274], ["O", "4e", 0.4589, 0.1478, 0.1416]], "relaxed_in": "r²SCAN+U (U = 2.3 eV on Co)", "starting_structure": "a measured one from the Crystallography Open Database"}, "ground_state": {"method": "r²SCAN+U", "program": "our DFT code", "energy_above_hull_meV_per_atom": 2, "magnetic_order_without_4f_moments": "ferromagnetic", "kind_of_order_is_decided_in_this_method": false}, "notes_on_the_results": {"notes": ["The remaining notes are on the crystal's structure and ground state.", "The magnetic order is undecided, since the lowest states are too close to rank with confidence.", "The electrons with a U may settle in several states, and this is the lowest that a search found in this cell."]}, "run_times": {"this_property": ["Our DFT code, r²SCAN+U single point with density of states (68 atoms, 36 k-points, 336-point k-mesh for the density of states, spin-polarised): 8.4 min on 16 vCPUs (AMD EPYC)."]}}